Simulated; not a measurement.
{"formula": "PtC10N2H10Cl2", "space_group": "P-1", "property": "band gap", "method": {"name": "HSE06, without phonons or spin–orbit coupling, but for the values that name the coupling", "program": "dft", "known_error": ""}, "notes": ["If this gap lies between the filled and the empty d levels of Pt, excitations within that shell can absorb light far below it.", "HSE06's band edges were sought on its k-mesh, at points where the ground state's bands lie at or near their edges, and where its own levels pointed to a narrower gap. So a place that symmetry doesn't fix is usually taken from those bands, and is only rough.", "The change that spin–orbit coupling makes to the gap is from HSE06 made self-consistent with it.", "Coordinates of k are in the reciprocal axes of the conventional cell."], "structure": {"cell": {"a": 5.429, "b": 6.758, "c": 7.6, "alpha": 80.54, "beta": 85.25, "gamma": 90.87}, "sites": [["N", "2i", 0.2397, 0.8594, 0.8495], ["H", "2i", 0.0413, 0.9263, 0.6293], ["H", "2i", 0.2313, 0.3874, 0.1209], ["H", "2i", 0.2882, 0.3914, 0.4444], ["H", "2i", 0.3345, 0.7671, 0.4294], ["H", "2i", 0.458, 0.7778, 0.0586], ["Pt", "1a", 0, 0, 0], ["C", "2i", 0.2056, 0.855, 0.6767], ["C", "2i", 0.3706, 0.766, 0.5677], ["C", "2i", 0.3886, 0.3192, 0.1829], ["C", "2i", 0.422, 0.3226, 0.3613], ["C", "2i", 0.4391, 0.7727, 0.9189], ["Cl", "2i", 0.0564, 0.2887, 0.7894]], "relaxed_in": "r²SCAN+rVV10", "starting_structure": "a measured one from the Crystallography Open Database"}, "values": {"band_gap_eV": 3.62, "gap_type": "indirect, but nearly direct", "valence_top_at": "near k = (−0.4, 0.53, 0.2)", "conduction_bottom_at": "zone-boundary point k = (0, 0.5, 0)", "least_direct_gap_eV": 3.63, "least_direct_gap_at": "zone-boundary point k = (0, 0.5, 0)", "band_gap_with_spin_orbit_eV": 3.38, "gap_type_with_spin_orbit": "direct, or nearly so", "least_direct_gap_with_spin_orbit_eV": 3.38}, "ground_state": {"method": "r²SCAN+rVV10", "program": "dft", "energy_above_hull_meV_per_atom": 236, "band_gap_eV": 2.58, "band_gap_with_spin_orbit_eV": 2.36, "magnetic_order": "none"}, "run_times": {"this_property": ["HSE06 single point with band energies, 2 runs (25 atoms): 12 s (18 k-points, bands at 2 k-points) and 21 s (40 k-points, bands at 5 k-points) on 16 vCPUs (AMD EPYC).", "HSE06+SOC single point with band energies (25 atoms, 18 k-points, bands at 2 k-points): 74 s on 16 vCPUs (AMD EPYC).", "Together these used 29 vCPU-minutes."]}}